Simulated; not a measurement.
{"title": "Diffusion of Cu through NiAl, by Ni vacancies", "series": ["Cu in intermetallic compounds, on a host atom's site", "Guests in NiAl, on the Ni site"], "method": "Plane-wave PAW DFT in our DFT code, in a neutral periodic cell of the ideal crystal, of fixed size, at 0 K, with no zero-point energy or spin–orbit coupling. The learned potential PET-OMat-S 1.0 proposed starting structures, and gives none of the values. r²SCAN relaxed them with quicker settings: a 2×2×2 k-mesh, a smearing of 0.2 eV, coarser grids, larger cores for a host's late metals, and plane waves that fade out around 390 eV. r²SCAN's energies are single points at those structures, on a 6×6×6 mesh (interpolated from a coarser one) with that cutoff at 510 eV and a search for lower electronic and magnetic states, and are extrapolated from a smearing of 0.1 eV to none. PBEsol, RPBE and optB86b-vdW gave single points on the coarse mesh, with spin only where r²SCAN has moments and with those structures stretched to each one's own lattice, and take r²SCAN's correction for the mesh.", "search": "The potential found 7 forms and tried 34 paths between them. r²SCAN then made 8 relaxations, screened the saddles that could matter by single points, and made 5 climbing-image elastic bands, from bent starts. No saddle's vibrations were calculated. The search allows one vacancy, within 5.2 Å of the guest, and at most one host atom on a wrong site, so it leaves out clusters of vacancies. This is diffusion through the perfect lattice, while in a real film grain boundaries are often much faster.", "definitions": "The migration barrier is the highest saddle of the lowest path found on which the guest can travel without end, over the defect's lowest form. The pair has to travel as a whole, so the vacancy must also get round the guest, or leave it and come back. A binding energy is positive where the two attract. The activation energies are the highest saddle over the lone guest on its site, with and without the cost of making the vacancy, and hold at low temperature while few guests are paired. But where a vacancy costs less than the binding energy, most guests on these sites are paired in equilibrium, so the one with equilibrium vacancies counts from the pair, and equals the migration barrier. Clusters aren't allowed for. A guest that prefers another sort of site has to pay that difference too. A removed host atom goes to a reservoir at either of two limits. Each is where the host meets that pure element (face-centred cubic Ni; face-centred cubic Al) or, if that comes first, where the other element's vacancies cost nothing. Each method has its own limits, which are named as in r²SCAN. These are outer bounds, which ignore antisites, the host's other compounds and any that the guest would form. A relaxation volume is by how much the defect would swell a free crystal, and directions are on the conventional cell's three axes.", "known_errors": "Against measurements, the main method's activation energies with equilibrium vacancies, taken at a pure element's chemical potential or midway between the two and not at these records' narrower limits, were 51% off on average (2.25 eV, and at worst 101% too high, for Mo in MoSi₂) for 10 cases in TiC, ZrC, NbC, NiAl, MoSi₂, TiSi₂, CoSi₂ and TiN, and 9 were too high. That misses our mark for the values. The other functionals erred alike. The cell's size and the search's limits explain a part. The rest, which wasn't tested, is probably that real samples are off stoichiometry, and diffuse by clusters of defects or along boundaries. So diffusion in a real film may be many decades faster. The barrier wasn't checked apart from the other terms. In tests, a final mesh 1.6 times as dense moved 9 barriers by 0.01 eV on average (0.4% of their size, and 0.03 eV at most), and 21 vacancies' formation energies by 0.03 eV on average (1.4% of their size, and 0.13 eV at most). Cells of twice the size moved 14 barriers by 0.09 eV on average (3.0% of their size, and 0.39 eV at most), and 12 vacancies' formation energies by 0.07 eV on average (2.3% of their size, and 0.29 eV at most). VASP in our DFT code's place moved 7 barriers by 0.01 eV on average (0.3% of their size, and 0.02 eV at most), and 4 vacancies' formation energies by 0.01 eV on average (0.3% of their size, and 0.02 eV at most). The search can miss a lower path or form. Of 53 routes that a test searched again, twice as hard and with other potentials, 4 ended with a saddle or a resting form over 0.1 eV lower, and 2 with one that much higher, by up to 23% of the barrier. Binding energies are less sure in proportion. The denser mesh moved 7 of them by 0.03 eV on average (9% of their size, and 0.06 eV at most), and the larger cells moved 10 by 0.04 eV (10%, and 0.14 eV at most).", "doubts": ["Some of these results are doubtful; see the notes after them."], "host": {"name": "NiAl", "structure": "CsCl type", "space_group": "Pm-3m (221)", "r²SCAN lattice constants, Å": [2.864, 2.864, 2.864], "r²SCAN bulk modulus, GPa": 176, "supercell": "108 sites, at least 12.15 Å from their images", "formation energy, eV per atom": {"r²SCAN": -0.67, "PBEsol": -0.67, "RPBE": -0.64, "optB86b-vdW": -0.66}, "r²SCAN mean Bader charges, e": {"Ni": -1.94, "Al": 1.94}, "r²SCAN chemical potentials, in eV from the pure elements'": {"Ni-rich": {"Ni": 0.0, "Al": -1.34}, "Al-rich (where Ni vacancies cost nothing)": {"Ni": -1.06, "Al": -0.29}}}, "values": {"migration barrier, eV": {"r²SCAN": 2.85, "PBEsol": 2.69, "RPBE": 2.44, "optB86b-vdW": 2.54}, "vacancy's formation energy, eV": {"against pure Ni": {"r²SCAN": 1.06, "PBEsol": 1.12, "RPBE": 1.04, "optB86b-vdW": 1.06}, "Ni-rich": {"r²SCAN": 1.06, "PBEsol": 1.12, "RPBE": 1.04, "optB86b-vdW": 1.06}, "Al-rich (where Ni vacancies cost nothing)": {"r²SCAN": 0.0, "PBEsol": 0.0, "RPBE": 0.0, "optB86b-vdW": 0.0}}, "activation energy with equilibrium vacancies, eV": {"Ni-rich": {"r²SCAN": 3.88, "PBEsol": 3.79, "RPBE": 3.46, "optB86b-vdW": 3.57}, "Al-rich (where Ni vacancies cost nothing)": {"r²SCAN": 2.85, "PBEsol": 2.69, "RPBE": 2.44, "optB86b-vdW": 2.54}}, "binding energy of the lowest pair, eV": {"r²SCAN": 0.02, "PBEsol": 0.03, "RPBE": 0.02, "optB86b-vdW": 0.02}, "activation energy at a fixed concentration of vacancies, eV": {"r²SCAN": 2.82, "PBEsol": 2.67, "RPBE": 2.42, "optB86b-vdW": 2.51}, "r²SCAN binding energy of a pair 4.96 Å apart, eV": 0.02, "the path's highest hop that moves the guest": {"in which": "the guest moves 2.3 Å and an atom of Al moves 2.23 Å", "its top over the lowest pair, eV": {"r²SCAN": 1.99, "PBEsol": 1.88, "RPBE": 1.7, "optB86b-vdW": 1.79}}, "directions": "That barrier is for travel in all three dimensions.", "agreement": "r²SCAN, PBEsol, RPBE and optB86b-vdW put the migration barrier from 2.44 to 2.85 eV, a spread of 14% of r²SCAN's value."}, "rates": {"about": "Each is log₁₀ of a rate in s⁻¹, as ν exp(−E/kT) with that functional's energy. ν is 5.2 THz, the frequency in a sine-shaped well of the limiting hop's r²SCAN height, length and mass. That leaves out the entropy and the number of equivalent hops, which can add two or more decades, and an error of 0.1 eV is 0.75 decades at 400 °C.", "one pair's passages over the highest saddle": {"100 °C": {"r²SCAN": -25.7, "PBEsol": -23.7, "RPBE": -20.3, "optB86b-vdW": -21.5}, "400 °C": {"r²SCAN": -8.6, "PBEsol": -7.4, "RPBE": -5.6, "optB86b-vdW": -6.3}, "800 °C": {"r²SCAN": -0.6, "PBEsol": 0.1, "RPBE": 1.2, "optB86b-vdW": 0.8}}}, "the lowest form, in r²SCAN": {"form": "The guest is on a site of Ni, 0.02 Å from its centre. Empty site: Ni (4.9 Å from the guest).", "guest's nearest atoms' distances, Å": {"Al": [2.5, 2.5, 2.5, 2.52, 2.52, 2.52, 2.53, 2.56], "Ni": [2.85, 2.85, 2.85, 2.88, 2.88, 2.89]}, "guest's Bader charge, e": -1.43, "guest's Bader volume, Å³": 16.8, "guest's moment, μB": 0.0, "relaxation volume, Å³": -0.9, "atoms around the guest (x y z from it, Å)": "Al -1.43 -1.47 1.43; Al -1.43 1.43 -1.47; Al 1.47 1.43 1.43; Al -1.44 -1.46 -1.46; Al 1.47 1.44 -1.46; Al 1.47 -1.46 1.44; Al 1.47 -1.46 -1.46; Al -1.47 1.48 1.48; Ni -2.85 0.00 0.00; Ni 0.00 2.85 0.00; Ni 0.00 0.01 2.85; Ni 0.01 -0.01 -2.88; Ni 0.02 -2.88 -0.01; Ni 2.89 -0.01 -0.01"}, "the highest saddle, in r²SCAN": {"on a hop in which": "an atom of Ni moves 2.95 Å", "that atom's nearest atoms' distances, Å": {"Al": [2.17, 2.24, 2.25, 2.32]}, "guest's nearest atoms' distances, Å": {"Al": [2.46, 2.48, 2.49, 2.52, 2.52, 2.52, 2.54, 2.54], "Ni": [2.83, 2.85, 2.86, 2.86, 2.86, 2.95]}, "guest's moment, μB": 0.0, "relaxation volume, Å³": 5.3, "atoms around the guest (x y z from it, Å)": "Al 1.39 -1.49 1.38; Al -1.43 1.45 -1.42; Al 1.48 1.35 1.48; Al -1.47 1.43 1.45; Al 1.45 1.43 -1.47; Al -1.44 -1.50 -1.44; Al 1.43 -1.49 -1.47; Al -1.47 -1.49 1.43; Ni 0.02 2.82 0.02; Ni -0.06 -0.04 2.85; Ni 0.00 -0.02 -2.86; Ni -2.86 -0.02 0.00; Ni 2.86 -0.04 -0.06; Ni 0.00 -2.95 0.00"}, "path": {"about": "Energies here are r²SCAN's with the quicker settings, over form A, which is the lowest with the final ones. These hops can be repeated without end, and each round advances the guest by 2.03 Å along [0 1 -1] on average.", "forms": {"A": {"energy, eV": 0.0, "form": "The guest is on a site of Ni, 0.02 Å from its centre. Empty site: Ni (4.9 Å from the guest)."}, "B": {"energy, eV": 0.01, "form": "The guest is on a site of Ni, 0.02 Å from its centre. Empty site: Ni (4.0 Å from the guest)."}, "C": {"energy, eV": 1.54, "form": "The guest is on a site of Al, 0.17 Å from its centre. Empty or shared site: Ni (2.3 Å from the guest). An atom of Al (2.4 Å from the guest) stands on a site of Ni."}}, "hops": [{"from": "A", "to": "B", "in which": "an atom of Ni moves 2.95 Å", "top, eV": 2.88}, {"from": "B", "to": "C", "in which": "the guest moves 2.3 Å and an atom of Al moves 2.23 Å", "top, eV": 1.98}, {"from": "C", "to": "C", "in which": "an atom of Al moves 2.24 Å and an atom of Al moves 2.24 Å", "top, eV": 2.44}, {"from": "C", "to": "B", "in which": "the guest moves 2.3 Å and an atom of Al moves 2.23 Å", "top, eV": 1.98}, {"from": "B", "to": "A", "in which": "an atom of Ni moves 2.95 Å", "top, eV": 2.88}]}, "notes_on_the_results": {"doubts": ["A host atom's hop limits the path, and atoms can take wrong sites well under its top. Cycles with two host atoms on wrong sites weren't tried, so the barrier is an upper bound."]}, "run_times": ["r²SCAN relaxation of the perfect supercell, in our DFT code (108 atoms): 32 s on 16 vCPUs (AMD EPYC).", "r²SCAN single points at the full cutoff, on the fine mesh with a search for lower electronic states, and on the coarse mesh, in our DFT code, 5 runs (107 to 108 atoms): 972 to 1,197 s each on 16 vCPUs (AMD EPYC).", "single points in PBEsol, RPBE, optB86b-vdW, in our DFT code, 4 runs (107 to 108 atoms): 82 to 472 s each on 8 vCPUs (AMD EPYC).", "relaxations of a reference crystal or molecule in each functional, in our DFT code, 8 runs (1 to 4 atoms): 4 to 18 s each on 8 vCPUs (AMD EPYC).", "a search for forms and paths with the learned potential PET-OMat-S 1.0, which only proposes structures (107 atoms): 420 s on 8 vCPUs (AMD EPYC).", "a stretch of the search for the lowest path, which is many r²SCAN relaxations and elastic bands, in our DFT code (107 atoms): 678 s on 16 vCPUs (AMD EPYC).", "r²SCAN single points at the full cutoff, on the fine mesh with a search for lower electronic states, and on the coarse mesh, in our DFT code, 3 runs (107 to 108 atoms): 481 to 563 s each on 32 vCPUs (AMD EPYC).", "a search for single sites' forms with the learned potential PET-OMat-S 1.0, which only proposes structures, 2 runs (107 to 108 atoms): 44 to 409 s each on 4 vCPUs (AMD EPYC).", "r²SCAN relaxations of one site, in our DFT code, 2 runs (107 to 108 atoms): 25 s each on 8 vCPUs (AMD EPYC)."]}